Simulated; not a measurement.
{"step": "Ti(N(CH3)2)2Cl2* + Al(C2H5)2* → Ti(N(CH3)2)2Cl* + Al(C2H5)2Cl*", "face": "Al₃Ti(110)", "about": "Part of a network of reactions for the thermal atomic layer deposition of Al3Ti on itself. The slab was cut from the crystal at rev-vdW-DF2's lattice (a = 3.833, c = 8.610 Å), and is 8.1 Å thick, with its lowest 57% of atoms held and Al outermost. In rev-vdW-DF2 it had the lowest surface energy of 23 endings of 9 low-index faces that aren't polar, each in its smallest cell, at chemical potentials midway between those of the film's equilibria with its two neighbouring solids. In rev-vdW-DF2's tests of this slab with Cl, CO and an adatom, a finer k-mesh than the energies' moved an energy of adsorption by up to 0.03 eV (1.9%), a wider cell (where the site was the same) by 0.007 eV (0.5%), and more held layers by 0.07 eV (4.5%), where the percentages are of those energies' mean size.", "method": "Plane-wave PAW DFT in our DFT code. rev-vdW-DF2 made the structures and vibrations, from starts that learned potentials proposed, and r²SCAN+rVV10, optB88-vdW and RPBE are single points on those structures. optB88-vdW is close kin to rev-vdW-DF2, so their agreement shows little, and RPBE has no dispersion, so it binds large fragments too weakly. A star marks what is adsorbed. Each fragment is alone in its cell on a clean face, where a film that grows is crowded and rough. Energies are electronic, with no zero-point energy unless they say so. The slab is Al88Ti24, with its lowest 64 atoms held, in a cell of 1.87 nm² by 27.5 Å, with a dipole correction. Its k-mesh is 2×2 shifted for structures and 2×2 shifted for energies, which are extrapolated from a Gaussian smearing of 0.2 eV. Each energy had a search for lower electronic states. rev-vdW-DF2's also tested for a magnet, and the other methods have spin only where it found one. Wavenumbers are with the slab held still, so by the reduced mass the stretch of a bond to one of its atoms is too low, by up to about half where that atom is much the lighter. Reactants and products are each at their lowest found, and apart, from runs that aren't among those timed here. For a metal complex that any cycle doses, a whole silane, H2, O2, O3 and N2O, that is only among the forms in which it lands from the gas. Atoms count as bonded within 1.22 times the sum of their covalent radii plus 0.1 Å, and hollows of different stacking aren't told apart.", "search": "The learned potential PET-MAD began 18 scans and 40 guesses with the bonds half made, and refined the lowest, which it also tried at 24 other places. Another learned potential climbed from 32 copies of the lowest tops. DFT tried 3 of the lowest paths, and a lower one may exist. Moves between sites and conformers are taken to be faster than the step. One calculator jumped between all these structures, which is the likely cause of any warning on its trajectory's energy.", "known_errors": ["Against 15 barriers of small molecules on Ru, Rh, Ir and NiAl, derived from measurements (three are those of functionals that match molecular beams, one of them RPBE), the mean absolute error was 0.41 eV (46% of the mean size) in rev-vdW-DF2, 0.50 (55%) in r²SCAN+rVV10, 0.35 (39%) in optB88-vdW and 0.16 (18%) in RPBE. On average rev-vdW-DF2 put the 7 from the gas 0.56 eV (77%) too low, the 5 splittings on the surface 0.29 eV (31%) too low and the 3 recombinations 0.28 eV (22%) too high. In rev-vdW-DF2, 29 differences between them of over 0.2 eV (0.87 on average) were 58% off, and 86% had the right sign. So rev-vdW-DF2 missed our pass mark (0.2 eV and 25%, with differences under 50% off and 85% right in sign). RPBE met it. Trends between faces are barely tested. No measured case had a halogen, a precursor or a large ligand, or was on Mo or a silicide.", "In all 26 whole reactions that were checked against tabulated enthalpies (of metal halides, carbonyls and RuO₄), all four methods put the way from the gaseous precursor to the film too far uphill, by a mean 1.6 to 1.9 eV a molecule (47% to 57% of the mean size). Their spread doesn't show this error, and how it's shared among the steps is unknown.", "A random 162 steps were searched again on PET-MAD alone, about three times as hard and from another seed. In rev-vdW-DF2 its top was over 0.1 eV lower (about 14% of a typical barrier) in 24, and that much higher in 11. Only 10 of the lower ones were converged saddles that lead to the products, and those were at most 0.5 eV lower.", "As a test of the program alone, VASP made r²SCAN+rVV10 single points on the same structures for 1099 steps of smaller fragments without spin. Its barriers differed from our DFT code's by a mean 0.004 eV (0.6% of their mean size), and by at most 0.03."], "outcome": "The top is a saddle that was converged on DFT's forces, with a negative curvature along its mode. DFT relaxations from its two sides gave the structures before and after it. Those could stop at 0.05 eV/Å, so either may be a shelf and no true minimum.", "top_above_the_reactants_eV": {"rev-vdW-DF2": 0.63, "r²SCAN+rVV10": 0.6, "optB88-vdW": 0.6, "RPBE": 0.74, "range": "0.14 eV, 22% of their mean size (0.03 eV without RPBE)"}, "reaction_energy_eV": {"rev-vdW-DF2": 0.14, "r²SCAN+rVV10": 0.16, "optB88-vdW": 0.12, "RPBE": -0.07, "range": "0.23 eV, 188% of their mean size (0.04 eV without RPBE)", "signs": "differ, but only by RPBE's"}, "rates": {"about": "By transition-state theory, at kT/h over the highest in free energy of the top and the two sides, with no tunnelling, diffusion or count of equivalent paths. Where two fragments meet, a constant is per site, and is to be multiplied by both coverages. The adsorbate's atoms vibrate harmonically on a rigid slab, with imaginary modes and those under 50 cm⁻¹ raised to that, which understates the entropy of what is loosely bound.", "°C": [200, 300, 400], "forward": {"rev-vdW-DF2_zero_point_change_to_the_top_eV": -0.02, "rev-vdW-DF2_prefactor_over_the_top_at_300_°C_per_s": "1.7e+12", "log10_rate_constant_per_s": {"rev-vdW-DF2": [5.7, 6.9, 7.7], "r²SCAN+rVV10": [6.0, 7.1, 7.9], "optB88-vdW": [6.0, 7.1, 7.9], "RPBE": [4.5, 5.9, 6.8], "range": [1.5, 1.2, 1.1], "range_without_RPBE": [0.3, 0.2, 0.2]}}, "backward": {"rev-vdW-DF2_zero_point_change_to_the_top_eV": 0.03, "rev-vdW-DF2_prefactor_over_the_top_at_300_°C_per_s": "1.1e+11", "log10_rate_constant_per_s": {"rev-vdW-DF2": [5.6, 6.5, 7.1], "r²SCAN+rVV10": [6.0, 6.9, 7.5], "optB88-vdW": [5.6, 6.6, 7.2], "RPBE": [2.1, 3.6, 4.7], "range": [3.9, 3.3, 2.8], "range_without_RPBE": [0.4, 0.4, 0.4]}}}, "in_rev-vdW-DF2": {"apart": {"Ti(N(CH3)2)2Cl2*": "Ti to 4 Al and 1 Ti; N to 1 Al (×2); Cl to 1 Al (×2)", "Al(C2H5)2*": "Al to 4 Al and 1 Ti", "Al(C2H5)2Cl*": "Al to 2 Al and 1 Ti; Cl to 1 Al", "Ti(N(CH3)2)2Cl*": "Ti to 4 Al and 1 Ti; N to 1 Al (×2)"}, "along_the_path": {"before": {"eV_against_the_top_on_the_structures_mesh": -0.58, "parting_Ti1–Cl21_Å": 2.38, "forming_Cl21–Al22_Å": 3.38, "bonded": "Ti to 4 Al and 1 Ti; N to 1 Al (×2); Cl to 1 Al (×2); Al to 3 Al and 1 Ti"}, "top": {"eV_against_the_top_on_the_structures_mesh": 0.0, "parting_Ti1–Cl21_Å": 3.63, "forming_Cl21–Al22_Å": 2.45, "bonded": "Ti to 4 Al and 1 Ti; N to 1 Al (×2); Cl to 1 Al (×2); Al to 2 Al and 1 Ti"}, "after": {"eV_against_the_top_on_the_structures_mesh": -0.39, "parting_Ti1–Cl21_Å": 4.85, "forming_Cl21–Al22_Å": 2.42, "bonded": "Ti to 4 Al and 1 Ti; N to 1 Al (×2); Cl to 1 Al (×2); Al to 2 Al and 1 Ti"}}, "at_the_top": {"bonds_to_the_slab_Å": {"Ti1–Ti(s)": [2.73], "Ti1–Al(s)": [2.84, 2.86, 2.89, 3.13], "N6–Al(s)": [1.99], "N15–Al(s)": [2.0], "Cl20–Al(s)": [2.44], "Cl21–Al(s)": [2.66], "Al22–Al(s)": [2.95, 3.04], "Al22–Ti(s)": [3.04]}, "own_bonds_Å": {"Ti1–N6": 2.2, "C2–N6": 1.48, "N6–C7": 1.48, "Ti1–N15": 2.17, "C11–N15": 1.48, "N15–C16": 1.48, "Ti1–Cl20": 2.41, "Cl21–Al22": 2.45, "Al22–C23": 2.02, "C23–C26": 1.54, "Al22–C30": 2.02, "C30–C33": 1.54}, "bader_charge_e": -1.71, "bader_charges_e": {"Ti1": 1.22, "C2": 0.29, "N6": -1.36, "C7": 0.29, "C11": 0.3, "N15": -1.35, "C16": 0.28, "Cl20": -0.74, "Cl21": -0.85, "Al22": 1.67, "C23": -0.65, "C26": 0.02, "C30": -0.63, "C33": 0.03}, "work_function_eV": {"clean": 4.31, "with_it": 4.06}, "d_band_centre_of_the_bonded_atoms_when_clean_eV": 1.23, "moment_of_the_cell_μB": 0.41, "largest_move_of_a_slab_atom_Å": 0.21, "wavenumbers_cm-1": "56i 50 60 72 76 88 91 95 103 107 116 122 127 131 141 146 152 164 179 191 198 204 216 221 222 225 228 252 263 278 285 287 294 298 316 334 398 410 495 503 506 544 582 610 880 884 889 895 923 929 970 972 1012 1014 1068 1068 1084 1086 1120 1122 1148 1153 1194 1197 1203 1212 1354 1363 1379 1382 1386 1395 1413 1414 1417 1419 1431 1436 1436 1437 1440 1445 1446 1450 1451 1453 2865 2869 2874 2884 2887 2888 2900 2915 2917 2921 2925 2931 2936 2940 2954 2965 2982 2986 3009 3025 3033 3072", "structure_Å": "Ti1 0.00 0.00 1.49; C2 -2.21 -1.73 2.98; H3 -1.76 -1.57 3.98; H4 -3.28 -1.95 3.13; H5 -1.74 -2.61 2.54; N6 -2.04 -0.54 2.11; C7 -2.90 0.51 2.69; H8 -2.56 0.79 3.70; H9 -2.90 1.42 2.07; H10 -3.94 0.14 2.78; C11 2.55 1.43 2.88; H12 2.26 2.38 2.42; H13 3.66 1.39 2.93; H14 2.15 1.39 3.90; N15 2.07 0.27 2.07; C16 2.69 -0.94 2.64; H17 2.29 -1.15 3.66; H18 3.78 -0.81 2.74; H19 2.51 -1.82 2.01; Cl20 -0.38 2.22 2.35; Cl21 0.62 -3.45 2.44; Al22 -0.57 -5.49 1.77; C23 -2.25 -5.28 2.88; H24 -3.03 -4.63 2.44; H25 -1.90 -4.74 3.78; C26 -2.86 -6.63 3.30; H27 -3.72 -6.50 3.98; H28 -3.23 -7.22 2.45; H29 -2.13 -7.26 3.83; C30 0.61 -6.83 2.71; H31 0.11 -7.82 2.66; H32 1.57 -6.96 2.17; C33 0.88 -6.48 4.18; H34 1.45 -7.27 4.70; H35 1.46 -5.54 4.28; H36 -0.06 -6.33 4.75; Ti(s) 0.02 -0.17 -1.23; Al(s) 2.45 0.60 0.14; Al(s) -2.40 -0.98 0.20; Al(s) 0.27 2.41 0.01; Al(s) -0.23 -2.75 0.02; Ti(s) -0.53 -5.24 -1.26; Al(s) -2.94 -6.06 -0.04; Al(s) -0.83 -7.79 -0.06"}}, "notes": ["Whatever has over nine atoms other than H is in a wider cell than the rest. Each energy is taken against its own cell's clean slab."], "doubts": ["Some of these results are doubtful; see the notes after them."], "notes_on_the_results": {"doubts": ["The top has a moment in r²SCAN+rVV10 that differs from rev-vdW-DF2's by over 2 μB, so that energy may include the slab's own magnetism."]}, "run_times": ["a search for a fragment's poses with the learned potential PET-MAD (133 atoms): 1,255 s on 16 vCPUs (AMD EPYC).", "a search for a step's saddles with the learned potential PET-MAD (148 atoms): 3,025 s on 16 vCPUs (AMD EPYC).", "rev-vdW-DF2 search for a saddle and its ends in our DFT code, with the learned potential PET-MAD choosing the steps (148 atoms): 2,231 s on 16 vCPUs (AMD EPYC).", "rev-vdW-DF2 relaxation of a slab in our DFT code (112 atoms): 39 s on 16 vCPUs (AMD EPYC).", "rev-vdW-DF2 single point on a slab in our DFT code, with a search for lower electronic states, 3 runs (112 to 148 atoms): 21 to 374 s each on 16 vCPUs (AMD EPYC).", "r²SCAN+rVV10 single point on a slab in our DFT code, with a search for lower electronic states, 2 runs (112 to 148 atoms): 121 to 994 s each on 16 vCPUs (AMD EPYC).", "optB88-vdW single point on a slab in our DFT code, with a search for lower electronic states, 2 runs (112 to 148 atoms): 41 to 183 s each on 16 vCPUs (AMD EPYC).", "RPBE single point on a slab in our DFT code, with a search for lower electronic states, 2 runs (112 to 148 atoms): 27 to 155 s each on 16 vCPUs (AMD EPYC).", "searches for saddles and their ends with a learned potential, and not DFT (148 atoms): 36 s on one shared H100.", "rev-vdW-DF2 force constants of an adsorbate by finite differences in our DFT code, 6 runs (148 atoms): 1,194 to 2,597 s each on 16 vCPUs (AMD EPYC, Intel Xeon)."]}